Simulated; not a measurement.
{"formula": "La2IrPdP2O2", "space_group": "P-4m2", "property": "electric field gradients and quadrupole couplings", "method": {"name": "r²SCAN", "program": "our DFT code", "known_error": "In our tests on 74 crystals, 83 quadrupole couplings of various elements lay typically 10% from the measured ones, and within 25% four times in five, though small ones can be far off."}, "notes": ["The gradients are for atoms at rest. Vzz is the tensor's principal value of largest size. A coupling is the size of eQVzz/h, for the isotope's tabulated quadrupole moment Q (Stone, IAEA, INDC(NDS)-0833, 2021). A site's number counts its element's sites in the structure's order. The gradients are calculated with harder PAW data than usual, which can change the gradients at elements other than Ir by about a tenth.", "Spin–orbit coupling is left out, which can move the gradients at and beside Ir. In our tests it moved some heavy elements' by next to nothing, and Bi's in Bi₂Se₃ by over half.", "The gradient at Ir is less sure than the known error says. In our repeats of gradients over 0.3 × 10²¹ V/m² that passed our other checks, our DFT code's and VASP's sizes differed by over a quarter at 17 of 48 sites of Ni and 12 of 44 of Ir, against 4% of all others."], "caution": "Some of these results are doubtful; see the notes after them.", "values": {"sites": {"La": {"Vzz_1e21_V_per_m2": 5.98, "asymmetry": 0.34, "isotope": "139La", "quadrupole_coupling_size_MHz": 29.8, "highest_NQR_line_MHz": 6.31}, "Pd": {"Vzz_1e21_V_per_m2": null}, "P": {"Vzz_1e21_V_per_m2": -1.9, "asymmetry": 0.77}, "O1": {"Vzz_1e21_V_per_m2": 0.81, "asymmetry": 0.0, "isotope": "17O", "quadrupole_coupling_size_MHz": 0.499, "highest_NQR_line_MHz": 0.15}, "O2": {"Vzz_1e21_V_per_m2": 0.83, "asymmetry": 0.0, "isotope": "17O", "quadrupole_coupling_size_MHz": 0.517, "highest_NQR_line_MHz": 0.155}}}, "structure": {"cell": {"a": 4.117, "c": 8.403}, "sites": [["La", "2g", 0, 0.5, 0.3572], ["Ir", "1a", 0, 0, 0], ["Pd", "1b", 0.5, 0.5, 0], ["P", "2g", 0, 0.5, 0.8583], ["O", "1c", 0.5, 0.5, 0.5], ["O", "1d", 0, 0, 0.5]], "relaxed_in": "r²SCAN", "starting_structure": "a calculated one from the Open Quantum Materials Database"}, "ground_state": {"method": "r²SCAN", "program": "our DFT code", "energy_above_hull_meV_per_atom": 46, "magnetic_order": "none"}, "notes_on_the_results": {"notes": ["In 10²¹ V/m², Vzz comes out as +8.48 (asymmetry 0.00) at Pd. That isn't given as a value, since it's what is left of large parts that cancel, on which our codes have disagreed.", "At Ir, a coarser mesh of k-points changes the gradient by 21%.", "By Löwdin's projections, Ir's d orbitals hold 8.08 electrons, and dxy + dx²−y² − (dxz + dyz)/2 − dz² is −0.16, with z along the axis of Vzz. These counts move charge from anions to cations, so they compare only between sites with like neighbours, and to about 0.03 electron. A positive imbalance makes Vzz more positive, but uneven p orbitals, which aren't counted, often outweigh it.", "At La, P, O1 and O2, a coarser mesh of k-points may change the gradient by up to a quarter, or by 0.04 × 10²¹ V/m² where it is small."]}, "run_times": {"this_property": ["Our DFT code, r²SCAN single point with electric field gradients (8 atoms, 2,744 k-points, 800 eV cutoff): 49 s on 16 vCPUs (AMD EPYC).", "Our DFT code, r²SCAN single point with electric field gradients (8 atoms, 1,280 k-points, 800 eV cutoff): 1.7 min on 4 vCPUs (AMD EPYC).", "Our DFT code, r²SCAN single point (8 atoms, 576 k-points): 35 s on 4 vCPUs (AMD EPYC).", "Together these used 22 vCPU-minutes."]}}